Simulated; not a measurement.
{"material": "amorphous SiO₂/largely crystalline HfO₂ with an oxide layer of Po, at 10.9×10¹⁴ cations/cm²", "family": "thinner and thicker dipole layers between amorphous silica and largely crystalline hafnia", "design": {"dopant": "Po", "codopant": null, "share": 50, "cations": 12}, "added_cations_1e14_per_cm2": {"Po": 10.88}, "method": "Learned potentials made this structure. NEP89 quenched the two films, and PET-MAD relaxed them, and then, with every mass set to 25 u, melted the middle of the stack at 5000 K, held it at 3200 K for 4.5 ps, cooled it to 1400 K in 9 ps and then to 100 K, and relaxed it. r²SCAN at 500 eV (PAW, Γ point, dipole correction) then relaxed it for up to 12 steps, towards 0.12 eV/Å. Atoms tagged 0 stayed where the potentials put them, and those tagged 2 moved as one body. The undoped stacks' and crystalline oxides' values were calculated beforehand in the DFT code, with the same PAW files. A threshold shift is the vacuum step of a blank, which is the same stack with a layer of HfO₂, less this stack's. The blank's layer has as many cations as this one. What HSE06 adds to the blank is taken from a blank with eight. No cell was tested for whether bonds still join the silica to the hafnia.", "check_against_measurements": "At this dose the method failed its check. With La, Al and Y, mean shifts from the blank were 0.37 V off, where predicting no shift gives 0.29, though the three came out in the measured order. From the stack with no layer, which wasn't the check's zero, they were 0.20 V off. The measured values were interpolated or scaled from other doses, and the other elements and quantities are unchecked at this one. No measured shift was compared for Po.", "limits": "There is no silicon channel, gate metal or fixed charge, and the layer was put at the interface by hand. The potentials have no explicit long-range electrostatics. PET-MAD's energies favour large dipoles more than r²SCAN's do, so it probably exaggerates differences between layers. The slab's free faces can set its gap. The melt's height is fixed by an assumed volume for each oxide, which the added thickness mostly repeats.", "note": "This is one small glass. Its step scatters from glass to glass by 0.6 to 1.2 V, depending on the layer, so only the mean of many is a prediction. A state's shares are as the DFT code divides it among the atoms, and another division would give other shares.", "zero_of_the_shifts": "The blank only adds HfO₂ to HfO₂, which should shift nothing, yet its vacuum step lies 0.41 ± 0.05 V from that of the stack with no layer, for an unknown cause. So the zero of these shifts is unsure by about that much, and those from the blank were mostly more negative than the measured ones.", "threshold_shift_of_all_cells_V": {"mean": -0.994, "standard_error": 0.062, "cells": 125, "mean_from_the_stack_with_no_layer": -0.578}, "r2SCAN": {"vacuum_step_hafnia_less_silica_eV": -0.042, "slab_gap_eV": 2.443, "highest_filled_state_shares": {"Si": 0.0, "O": 0.95, "Hf": 0.05, "Po": 0.0}, "lowest_empty_state_shares": {"Si": 0.04, "O": 0.48, "Hf": 0.0, "Po": 0.47}, "threshold_shift_V": -1.004, "largest_force_left_eV_per_angstrom": 0.937, "dopants": {"Po": {"effective_coordination_number": 4.08, "oxygen_bond_angstrom": 2.114, "share_of_its_oxygens_on_Si": 0.4, "share_of_its_oxygens_on_Hf": 0.48}}, "Si_O_Si_bridges": 39, "oxygens_on_one_Si": 18, "O_O_bonds": 0}, "structure_from_the_learned_potentials": {"cell_angstrom": [10.5, 10.5, 31.0], "elements": "Si O O Si Si Si Si O O Si Si O Si O O O O O O Si O O Si O O O O Si O Si O Si O O O O O O Si O O O Si O Si O Si Si O Si O Si Si O O Si O O O O O O O Si O Si O O O O O O O O O Hf Hf Hf O O O Hf O Hf O Hf O Hf Hf Hf O O O Hf O O Hf Hf O O Hf Hf O O O Hf O O Hf O O Hf O O O O O Hf Hf O O Hf O O Hf O O Hf Hf O O O O O O O O O O O Hf O O O Po O O O Po O Po O Po Po Po O Po O O O O O Po O Po Po O Po O Po O O O O O O O O O O", "tags": "000110000011010101110110011001011111011101001111100011011110010010101010121212222212222122112112112121211122111211212122112212222111211211211122111111111111111111111111111111111111", "positions_angstrom": [[0.76, 0.581, 5.796], [4.452, 4.374, 7.962], [8.65, 3.185, 6.685], [4.441, 3.462, 11.917], [9.763, 4.704, 10.48], [4.683, 7.5, 6.495], [5.706, 1.906, 5.888], [0.191, 9.733, 6.502], [2.17, 0.05, 5.143], [8.631, 1.666, 6.096], [7.319, 4.75, 15.284], [3.929, 7.745, 10.436], [9.533, 9.768, 7.645], [7.866, 4.293, 13.844], [4.379, 6.017, 5.882], [10.426, 6.184, 10.53], [1.183, 1.844, 6.721], [1.971, 1.91, 11.362], [2.835, 9.214, 19.636], [8.898, 1.307, 12.782], [5.341, 3.475, 5.623], [5.621, 9.986, 9.109], [7.486, 3.893, 12.324], [3.704, 10.429, 7.398], [3.813, 7.754, 7.851], [3.052, 10.052, 11.233], [0.19, 3.696, 11.322], [9.352, 4.511, 7.288], [2.787, 3.875, 5.985], [0.691, 7.564, 10.662], [4.206, 8.718, 5.505], [1.197, 4.748, 17.342], [10.194, 10.136, 9.071], [9.791, 0.726, 11.533], [8.294, 4.755, 11.214], [5.869, 4.189, 15.657], [7.197, 1.58, 5.345], [4.044, 8.589, 13.035], [3.277, 4.27, 9.07], [4.534, 1.795, 11.937], [8.646, 0.603, 7.338], [3.973, 3.888, 10.437], [1.56, 3.396, 6.932], [2.054, 3.38, 8.477], [2.99, 7.308, 9.133], [3.336, 3.953, 12.963], [0.824, 6.246, 14.672], [3.306, 1.133, 11.033], [1.523, 7.987, 9.31], [7.62, 7.162, 7.644], [9.89, 1.242, 5.102], [4.726, 0.668, 8.428], [3.184, 8.52, 11.717], [0.09, 9.496, 14.5], [8.622, 8.436, 7.641], [9.51, 10.036, 10.512], [7.109, 7.062, 9.213], [3.814, 1.387, 9.516], [5.89, 4.117, 12.172], [9.582, 4.357, 8.884], [0.354, 4.46, 6.653], [10.075, 8.638, 11.096], [4.675, 0.869, 5.168], [4.265, 4.461, 6.337], [6.797, 8.018, 12.878], [3.661, 10.243, 5.773], [2.663, 5.754, 9.229], [8.454, 5.859, 7.06], [0.828, 5.91, 16.264], [5.608, 1.663, 7.505], [7.904, 9.857, 10.433], [6.298, 7.531, 6.757], [6.999, 3.317, 21.148], [6.674, 1.536, 25.895], [10.42, 4.582, 18.272], [5.236, 1.534, 24.37], [6.49, 5.176, 20.58], [10.492, 5.03, 24.365], [6.348, 10.283, 24.083], [9.119, 5.028, 25.834], [3.822, 6.79, 23.89], [10.486, 1.534, 24.367], [7.249, 7.465, 17.938], [5.234, 8.536, 24.375], [3.82, 10.288, 23.887], [7.821, 10.283, 25.468], [9.08, 3.274, 23.882], [7.791, 9.153, 18.877], [7.824, 6.782, 25.468], [7.825, 3.279, 25.466], [9.281, 8.002, 19.743], [4.92, 1.868, 19.895], [3.863, 8.54, 25.847], [5.562, 1.279, 18.027], [7.724, 9.946, 20.75], [9.074, 6.784, 23.883], [6.64, 1.23, 20.891], [9.392, 10.373, 21.818], [1.422, 8.535, 25.895], [10.134, 5.011, 22.26], [2.571, 6.784, 25.472], [1.227, 1.94, 20.45], [6.357, 3.282, 24.074], [0.036, 1.626, 22.25], [4.31, 7.021, 19.194], [4.165, 3.027, 21.493], [1.108, 3.282, 24.074], [6.68, 5.03, 25.895], [8.722, 3.544, 18.473], [2.442, 5.279, 18.307], [2.834, 1.128, 21.501], [2.573, 3.282, 25.469], [6.724, 4.481, 18.511], [9.792, 2.604, 20.019], [1.1, 6.784, 24.082], [4.892, 8.976, 21.955], [1.098, 10.285, 24.081], [9.285, 6.728, 21.477], [2.569, 10.285, 25.471], [9.115, 8.534, 25.838], [6.482, 1.261, 16.162], [4.136, 8.709, 17.971], [3.864, 1.535, 25.844], [3.83, 3.281, 23.886], [9.004, 3.324, 21.735], [6.349, 6.785, 24.084], [1.428, 5.032, 25.895], [10.485, 8.535, 24.367], [5.24, 5.032, 24.371], [1.079, 7.088, 20.246], [5.091, 4.816, 22.133], [10.066, 8.507, 22.285], [9.071, 10.285, 23.881], [4.552, 4.482, 19.765], [5.269, 1.541, 22.338], [6.675, 8.533, 25.898], [2.284, 3.608, 20.972], [2.211, 8.637, 17.036], [1.422, 1.538, 25.896], [7.188, 6.414, 15.265], [2.601, 1.791, 16.871], [4.354, 2.854, 17.396], [3.868, 5.033, 25.84], [9.114, 1.529, 25.84], [6.345, 8.579, 10.446], [1.797, 7.699, 11.843], [1.788, 3.564, 16.43], [1.048, 0.59, 16.193], [9.459, 0.646, 16.006], [9.257, 9.878, 17.758], [3.034, 9.601, 21.844], [7.372, 1.622, 18.934], [2.035, 9.349, 15.113], [5.485, 0.805, 14.47], [2.921, 5.877, 20.25], [8.43, 4.706, 16.476], [8.808, 8.534, 13.56], [8.051, 0.094, 13.479], [7.336, 6.766, 21.428], [1.816, 1.733, 18.646], [3.898, 0.231, 17.419], [9.442, 2.284, 17.117], [8.745, 6.975, 16.619], [0.979, 5.123, 13.562], [5.288, 7.487, 14.47], [1.337, 3.165, 12.985], [9.768, 6.767, 14.523], [0.758, 8.774, 19.075], [3.577, 1.28, 14.958], [4.92, 4.824, 17.537], [8.181, 8.732, 15.483], [1.974, 7.361, 14.496], [9.854, 1.974, 13.886], [7.798, 2.319, 12.143], [8.122, 1.462, 22.178], [5.85, 9.753, 18.63], [4.635, 7.367, 16.474], [5.352, 9.392, 15.202], [0.425, 10.358, 20.405], [8.594, 4.924, 20.242]]}, "structure_after_r2SCAN": {"cell_angstrom": [10.5, 10.5, 31.0], "elements": "Si O O Si Si Si Si O O Si Si O Si O O O O O O Si O O Si O O O O Si O Si O Si O O O O O O Si O O O Si O Si O Si Si O Si O Si Si O O Si O O O O O O O Si O Si O O O O O O O O O Hf Hf Hf O O O Hf O Hf O Hf O Hf Hf Hf O O O Hf O O Hf Hf O O Hf Hf O O O Hf O O Hf O O Hf O O O O O Hf Hf O O Hf O O Hf O O Hf Hf O O O O O O O O O O O Hf O O O Po O O O Po O Po O Po Po Po O Po O O O O O Po O Po Po O Po O Po O O O O O O O O O O", "tags": "000110000011010101110110011001011111011101001111100011011110010010101010121212222212222122112112112121211122111211212122112212222111211211211122111111111111111111111111111111111111", "positions_angstrom": [[0.76, 0.581, 5.796], [4.452, 4.374, 7.962], [8.65, 3.185, 6.685], [4.475, 3.522, 11.884], [9.815, 4.73, 10.471], [4.683, 7.5, 6.495], [5.706, 1.906, 5.888], [0.191, 9.733, 6.502], [2.17, 0.05, 5.143], [8.631, 1.666, 6.096], [7.278, 4.683, 15.381], [3.897, 7.72, 10.44], [9.533, 9.768, 7.645], [7.801, 4.222, 13.919], [4.379, 6.017, 5.882], [10.456, 6.212, 10.464], [1.183, 1.844, 6.721], [2.013, 1.816, 11.514], [2.819, 9.35, 19.85], [9.019, 1.38, 12.802], [5.341, 3.475, 5.623], [5.608, 9.988, 9.111], [7.537, 3.925, 12.34], [3.704, 10.429, 7.398], [3.813, 7.754, 7.851], [3.264, 10.032, 11.416], [0.311, 3.77, 11.303], [9.352, 4.511, 7.288], [2.787, 3.875, 5.985], [0.657, 7.616, 10.629], [4.206, 8.718, 5.505], [1.137, 4.916, 17.479], [10.219, 10.162, 9.057], [9.88, 0.68, 11.589], [8.389, 4.813, 11.288], [5.86, 4.077, 15.804], [7.197, 1.58, 5.345], [4.019, 8.213, 13.085], [3.263, 4.291, 9.053], [4.596, 1.862, 11.945], [8.646, 0.603, 7.338], [3.964, 3.908, 10.413], [1.56, 3.396, 6.932], [2.054, 3.38, 8.477], [2.978, 7.323, 9.128], [3.392, 4.043, 12.93], [0.746, 6.34, 14.767], [3.365, 1.12, 11.098], [1.525, 8.04, 9.303], [7.62, 7.162, 7.644], [9.89, 1.242, 5.102], [4.726, 0.668, 8.428], [3.194, 8.449, 11.76], [0.005, 9.464, 15.012], [8.622, 8.436, 7.641], [9.5, 10.082, 10.486], [7.125, 7.075, 9.209], [3.802, 1.343, 9.549], [5.951, 4.137, 12.104], [9.582, 4.357, 8.884], [0.354, 4.46, 6.653], [9.959, 8.619, 11.03], [4.675, 0.869, 5.168], [4.265, 4.461, 6.337], [7.03, 8.206, 12.623], [3.661, 10.243, 5.773], [2.633, 5.77, 9.195], [8.454, 5.859, 7.06], [0.733, 6.067, 16.386], [5.608, 1.663, 7.505], [7.899, 10.023, 10.36], [6.298, 7.531, 6.757], [7.011, 3.397, 21.341], [6.732, 1.629, 26.093], [10.353, 4.766, 18.406], [5.294, 1.628, 24.567], [6.515, 5.256, 20.772], [10.55, 5.123, 24.563], [6.406, 10.376, 24.28], [9.177, 5.122, 26.031], [3.88, 6.883, 24.088], [10.544, 1.627, 24.564], [7.193, 7.511, 18.0], [5.292, 8.629, 24.573], [3.878, 10.381, 24.085], [7.879, 10.376, 25.665], [9.138, 3.367, 24.08], [7.788, 9.125, 19.05], [7.882, 6.875, 25.666], [7.883, 3.372, 25.663], [9.288, 8.018, 19.859], [4.911, 1.954, 20.109], [3.921, 8.633, 26.045], [5.553, 1.389, 18.268], [7.792, 10.044, 20.877], [9.132, 6.877, 24.081], [6.637, 1.285, 21.12], [9.413, 10.478, 22.02], [1.48, 8.628, 26.092], [10.162, 5.1, 22.444], [2.629, 6.877, 25.67], [1.238, 2.072, 20.653], [6.415, 3.376, 24.272], [0.058, 1.74, 22.434], [4.29, 7.102, 19.201], [4.18, 3.124, 21.725], [1.166, 3.375, 24.272], [6.738, 5.124, 26.093], [8.714, 3.636, 18.686], [2.408, 5.401, 18.435], [2.825, 1.286, 21.74], [2.631, 3.375, 25.666], [6.754, 4.633, 18.67], [9.828, 2.742, 20.215], [1.158, 6.877, 24.279], [5.0, 9.245, 21.972], [1.156, 10.378, 24.279], [9.307, 6.812, 21.686], [2.627, 10.378, 25.669], [9.173, 8.627, 26.036], [6.521, 1.479, 16.435], [4.108, 8.903, 18.214], [3.922, 1.628, 26.042], [3.888, 3.374, 24.084], [9.012, 3.41, 21.959], [6.407, 6.878, 24.282], [1.486, 5.125, 26.092], [10.543, 8.628, 24.565], [5.298, 5.125, 24.568], [1.137, 7.208, 20.496], [5.092, 4.923, 22.286], [10.09, 8.599, 22.442], [9.129, 10.378, 24.078], [4.592, 4.622, 19.879], [5.288, 1.64, 22.537], [6.733, 8.626, 26.095], [2.32, 3.763, 21.092], [2.101, 8.721, 17.297], [1.48, 1.631, 26.094], [7.105, 6.322, 15.345], [2.558, 1.955, 17.063], [4.327, 2.98, 17.656], [3.926, 5.126, 26.037], [9.172, 1.622, 26.038], [6.39, 8.604, 10.448], [1.713, 7.788, 11.846], [1.724, 3.706, 16.605], [1.059, 0.738, 16.349], [9.456, 0.742, 16.231], [9.138, 9.842, 17.758], [3.13, 9.781, 22.063], [7.35, 1.785, 19.144], [2.004, 9.376, 15.414], [5.521, 1.596, 14.71], [2.917, 5.944, 20.378], [8.422, 4.693, 16.556], [8.882, 8.717, 13.574], [8.162, 0.252, 13.607], [7.349, 6.877, 21.578], [1.819, 1.805, 18.845], [3.887, 0.356, 17.504], [9.495, 2.32, 17.391], [8.608, 6.976, 16.594], [0.996, 5.146, 13.756], [5.57, 8.08, 14.61], [1.375, 3.247, 13.0], [9.686, 6.822, 14.529], [0.765, 8.866, 19.326], [3.582, 1.718, 15.129], [4.939, 4.907, 17.76], [7.834, 8.678, 15.381], [1.86, 7.498, 14.602], [10.024, 2.077, 13.838], [7.928, 2.373, 12.12], [8.133, 1.541, 22.372], [5.851, 9.862, 18.824], [4.605, 8.057, 16.399], [5.358, 10.087, 14.774], [0.405, 10.485, 20.576], [8.604, 5.004, 20.449]]}, "run_times": ["melt and quench of 2 cells with the learned potential PET-MAD, 64 runs (180 atoms): 2,282 to 5,614 s each on 4 vCPUs (AMD EPYC, Intel Xeon).", "r²SCAN relaxation, 125 runs (180 atoms): 620 to 2,383 s each on 16 vCPUs (AMD EPYC, Intel Xeon).", "HSE06 single point, 4 runs (180 atoms): 995 to 1,113 s each on 16 vCPUs (AMD EPYC)."]}